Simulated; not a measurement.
{"series": "SiCl2F* → SiCl2* + F*, on the clean faces of conductors", "what_changes": "the face", "about": "These values are gathered from the members' own records, and the series may have further members that aren't given here. A pair of members is compared in the methods that have both. The methods disagree on it if two put it in opposite orders, each by more than any stated margin, and it's otherwise too close to tell if one is within that margin. Signs are counted likewise. A percentage is null where the mean size is within the margin. Agreement between methods doesn't show that they're right.", "quantities": [{"quantity": "the reaction's energy, in eV", "methods_and_checks": ["Plane-wave PAW DFT. rev-vdW-DF2 made the structures and vibrations, from starts that learned potentials proposed, and r²SCAN+rVV10, optB88-vdW and RPBE are single points on those structures. optB88-vdW is close kin to rev-vdW-DF2, so their agreement shows little, and RPBE has no dispersion, so it binds large fragments too weakly. A star marks what is adsorbed. Each fragment is alone in its cell on a clean face, where a film that grows is crowded and rough. Energies are electronic, with no zero-point energy unless they say so. Against 9 binding energies of H, O and small molecules on Ru, Rh and Ir, derived from measurements, the mean absolute error was 0.33 eV (29% of the mean size) in rev-vdW-DF2, 0.49 (43%) in r²SCAN+rVV10, 0.33 (29%) in optB88-vdW and 0.29 (25%) in RPBE. In rev-vdW-DF2, all of them were too strong. RPBE's error is mostly that of NH₃ and two alkanes, which it binds too weakly or not at all. In rev-vdW-DF2, 7 differences between them of over 0.2 eV (0.61 on average) were 25% off, and 100% had the right sign. So rev-vdW-DF2 missed our pass mark (0.2 eV and 25%, with differences under 50% off and 85% right in sign). Trends between faces are barely tested. No measured case had a halogen, a precursor or a large ligand, or was on Mo or a compound."], "members": [{"member": "C49-TiSi₂(021)", "rev-vdW-DF2": -0.04, "r²SCAN+rVV10": -0.06, "optB88-vdW": 0.04, "RPBE": 0.06}, {"member": "C54-TiSi₂(111)", "rev-vdW-DF2": 0.32, "r²SCAN+rVV10": 0.39, "optB88-vdW": 0.35, "RPBE": 0.2}, {"member": "C54-TiSi₂(131)", "rev-vdW-DF2": -0.79, "r²SCAN+rVV10": -0.93, "optB88-vdW": -0.77, "RPBE": -0.85}, {"member": "CoSi(100)", "rev-vdW-DF2": 0.46, "r²SCAN+rVV10": 0.36, "optB88-vdW": 0.57, "RPBE": 0.54}, {"member": "CoSi₂(110)", "rev-vdW-DF2": 0.29, "r²SCAN+rVV10": 0.29, "optB88-vdW": 0.26, "RPBE": 0.23}, {"member": "CoSi₂(111)", "rev-vdW-DF2": 0.34, "optB88-vdW": 0.36, "RPBE": 0.29}, {"member": "CsCl-type RuSi(110)", "rev-vdW-DF2": 0.71, "r²SCAN+rVV10": 0.88, "optB88-vdW": 0.62, "RPBE": 0.58}, {"member": "HfSi(210)", "rev-vdW-DF2": 0.0, "r²SCAN+rVV10": 0.09, "optB88-vdW": -0.01, "RPBE": 0.01}, {"member": "IrSi(011)", "rev-vdW-DF2": -0.51, "r²SCAN+rVV10": -0.57, "optB88-vdW": -0.5, "RPBE": -0.56}, {"member": "MnP-type RhSi(011)", "rev-vdW-DF2": -0.5, "r²SCAN+rVV10": -0.49, "optB88-vdW": -0.48, "RPBE": -0.62}, {"member": "Mo₃Si(110)", "rev-vdW-DF2": 0.32, "r²SCAN+rVV10": 0.35, "optB88-vdW": 0.35, "RPBE": 0.25}, {"member": "Mo₅Si₃(110)", "rev-vdW-DF2": 0.01, "r²SCAN+rVV10": 0.01, "optB88-vdW": 0.0, "RPBE": -0.14}, {"member": "NbSi₂(10-12)", "rev-vdW-DF2": 0.17, "r²SCAN+rVV10": 0.08, "optB88-vdW": 0.15, "RPBE": 0.07}, {"member": "NiSi(010)", "rev-vdW-DF2": -0.6, "r²SCAN+rVV10": -0.76, "optB88-vdW": -0.55, "RPBE": -0.6}, {"member": "NiSi(111)", "rev-vdW-DF2": -0.46, "r²SCAN+rVV10": -0.53, "optB88-vdW": -0.42, "RPBE": -0.41}, {"member": "NiSi₂(111)", "rev-vdW-DF2": 0.18, "optB88-vdW": 0.19, "RPBE": 0.14}, {"member": "PtSi(011)", "rev-vdW-DF2": -0.26, "r²SCAN+rVV10": -0.21, "optB88-vdW": -0.21, "RPBE": -0.08}, {"member": "TaSi₂(10-12)", "rev-vdW-DF2": 0.26, "r²SCAN+rVV10": 0.31, "optB88-vdW": 0.26, "RPBE": 0.17}, {"member": "Ti₅Si₃(0001)", "note": "SiCl2F* has no spin in r²SCAN+rVV10, which would make the slab a stronger magnet. Its energy includes rev-vdW-DF2's change with spin less the clean slab's, of -0.01 eV. SiCl2F* had the program's warning on its electronic state: unconfirmed state. SiCl2* has no spin in r²SCAN+rVV10, which would make the slab a stronger magnet. Its energy includes rev-vdW-DF2's change with spin less the clean slab's, of -0.01 eV. SiCl2* had the program's warning on its electronic state: unconfirmed state. F* has no spin in r²SCAN+rVV10, which would make the slab a stronger magnet. Its energy includes rev-vdW-DF2's change with spin less the clean slab's, of -0.04 eV. F* had the program's warning on its electronic state: changed order, unconfirmed state.", "rev-vdW-DF2": -1.2, "r²SCAN+rVV10": -1.17, "optB88-vdW": -1.2, "RPBE": -0.92}, {"member": "ZrSi₂(021)", "rev-vdW-DF2": -0.11, "r²SCAN+rVV10": -0.14, "optB88-vdW": -0.05, "RPBE": -0.11}, {"member": "hexagonal MoSi₂(10-11)", "rev-vdW-DF2": -0.24, "r²SCAN+rVV10": -0.27, "optB88-vdW": -0.27, "RPBE": -0.27}, {"member": "tetragonal MoSi₂(110)", "rev-vdW-DF2": 0.56, "r²SCAN+rVV10": 0.43, "optB88-vdW": 0.55, "RPBE": 0.33}, {"member": "tetragonal MoSi₂(112)", "rev-vdW-DF2": -0.2, "r²SCAN+rVV10": -0.22, "optB88-vdW": -0.13, "RPBE": 0.0}, {"member": "tetragonal WSi₂(112)", "r²SCAN+rVV10": -0.34, "optB88-vdW": -0.21, "RPBE": -0.07}, {"member": "δ-Ni₂Si(100)", "rev-vdW-DF2": 0.59, "r²SCAN+rVV10": 0.51, "optB88-vdW": 0.69, "RPBE": 0.65}]}, {"quantity": "the barrier, as the rise from the reactants to the highest of them, the top and the products, in eV", "methods_and_checks": ["Plane-wave PAW DFT. rev-vdW-DF2 made the structures and vibrations, from starts that learned potentials proposed, and r²SCAN+rVV10, optB88-vdW and RPBE are single points on those structures. optB88-vdW is close kin to rev-vdW-DF2, so their agreement shows little, and RPBE has no dispersion, so it binds large fragments too weakly. A star marks what is adsorbed. Each fragment is alone in its cell on a clean face, where a film that grows is crowded and rough. Energies are electronic, with no zero-point energy unless they say so. Against 15 barriers of small molecules on Ru, Rh, Ir and NiAl, derived from measurements (three are those of functionals that match molecular beams, one of them RPBE), the mean absolute error was 0.41 eV (46% of the mean size) in rev-vdW-DF2, 0.50 (55%) in r²SCAN+rVV10, 0.35 (39%) in optB88-vdW and 0.16 (18%) in RPBE. On average rev-vdW-DF2 put the 7 from the gas 0.56 eV (77%) too low, the 5 splittings on the surface 0.29 eV (31%) too low and the 3 recombinations 0.28 eV (22%) too high. In rev-vdW-DF2, 29 differences between them of over 0.2 eV (0.87 on average) were 58% off, and 86% had the right sign. So rev-vdW-DF2 missed our pass mark (0.2 eV and 25%, with differences under 50% off and 85% right in sign). RPBE met it. Trends between faces are barely tested. No measured case had a halogen, a precursor or a large ligand, or was on Mo or a silicide."], "members": [{"member": "C49-TiSi₂(021)", "rev-vdW-DF2": 0.74, "r²SCAN+rVV10": 0.97, "optB88-vdW": 0.84, "RPBE": 0.84}, {"member": "C54-TiSi₂(111)", "rev-vdW-DF2": 0.44, "r²SCAN+rVV10": 0.5, "optB88-vdW": 0.46, "RPBE": 0.37}, {"member": "C54-TiSi₂(131)", "note": "On the lowest proposed path DFT found no saddle, and its start relaxed straight to the products. Further bonds part past its top.", "rev-vdW-DF2": 0.2, "r²SCAN+rVV10": 0.08, "optB88-vdW": 0.2, "RPBE": 0.12}, {"member": "CoSi(100)", "rev-vdW-DF2": 0.46, "r²SCAN+rVV10": 0.46, "optB88-vdW": 0.57, "RPBE": 0.54}, {"member": "CoSi₂(110)", "rev-vdW-DF2": 0.47, "r²SCAN+rVV10": 0.48, "optB88-vdW": 0.46, "RPBE": 0.43}, {"member": "CoSi₂(111)", "rev-vdW-DF2": 0.59, "r²SCAN+rVV10": 0.59, "optB88-vdW": 0.62, "RPBE": 0.58}, {"member": "CsCl-type RuSi(110)", "rev-vdW-DF2": 1.1, "r²SCAN+rVV10": 1.24, "optB88-vdW": 1.03, "RPBE": 1.11}, {"member": "HfSi(210)", "rev-vdW-DF2": 0.58, "r²SCAN+rVV10": 0.66, "optB88-vdW": 0.57, "RPBE": 0.49}, {"member": "IrSi(011)", "rev-vdW-DF2": 0.31, "r²SCAN+rVV10": 0.33, "optB88-vdW": 0.32, "RPBE": 0.39}, {"member": "MnP-type RhSi(011)", "r²SCAN+rVV10": 0.33, "optB88-vdW": 0.32, "RPBE": 0.26}, {"member": "Mo₃Si(110)", "rev-vdW-DF2": 0.67, "r²SCAN+rVV10": 0.73, "optB88-vdW": 0.67, "RPBE": 0.59}, {"member": "Mo₅Si₃(110)", "rev-vdW-DF2": 0.58, "r²SCAN+rVV10": 0.6, "optB88-vdW": 0.6, "RPBE": 0.45}, {"member": "NbSi₂(10-12)", "note": "On a rigid slab the saddle has no imaginary mode, so its lowest one is left out of the rates.", "rev-vdW-DF2": 0.29, "r²SCAN+rVV10": 0.24, "optB88-vdW": 0.29, "RPBE": 0.15}, {"member": "NiSi(010)", "rev-vdW-DF2": 0.44, "r²SCAN+rVV10": 0.53, "optB88-vdW": 0.44, "RPBE": 0.36}, {"member": "NiSi(111)", "r²SCAN+rVV10": 0.66, "optB88-vdW": 0.72, "RPBE": 0.86}, {"member": "NiSi₂(111)", "rev-vdW-DF2": 1.06, "r²SCAN+rVV10": 1.18, "optB88-vdW": 1.14, "RPBE": 1.22}, {"member": "PtSi(011)", "rev-vdW-DF2": 0.62, "r²SCAN+rVV10": 0.75, "optB88-vdW": 0.65, "RPBE": 0.93}, {"member": "TaSi₂(10-12)", "note": "On a rigid slab the saddle has no imaginary mode, so its lowest one is left out of the rates. The minimum just after the top lies 0.24 eV below the products apart, so the way back from there is that much higher.", "rev-vdW-DF2": 0.26, "r²SCAN+rVV10": 0.31, "optB88-vdW": 0.29, "RPBE": 0.24}, {"member": "Ti₅Si₃(0001)", "note": "SiCl2F* has no spin in r²SCAN+rVV10, which would make the slab a stronger magnet. Its energy includes rev-vdW-DF2's change with spin less the clean slab's, of -0.01 eV. SiCl2F* had the program's warning on its electronic state: unconfirmed state. SiCl2* has no spin in r²SCAN+rVV10, which would make the slab a stronger magnet. Its energy includes rev-vdW-DF2's change with spin less the clean slab's, of -0.01 eV. SiCl2* had the program's warning on its electronic state: unconfirmed state. F* has no spin in r²SCAN+rVV10, which would make the slab a stronger magnet. Its energy includes rev-vdW-DF2's change with spin less the clean slab's, of -0.04 eV. F* had the program's warning on its electronic state: changed order, unconfirmed state. The top has no spin in r²SCAN+rVV10, which would make the slab a stronger magnet. Its energy includes rev-vdW-DF2's change with spin less the clean slab's, of -0.02 eV. The top had the program's warning on its electronic state: unconfirmed state. ", "rev-vdW-DF2": 0.72, "r²SCAN+rVV10": 0.86, "optB88-vdW": 0.69, "RPBE": 0.6}, {"member": "ZrSi₂(021)", "rev-vdW-DF2": 0.88, "r²SCAN+rVV10": 1.09, "optB88-vdW": 0.93, "RPBE": 1.15}, {"member": "hexagonal MoSi₂(10-11)", "rev-vdW-DF2": 0.05, "r²SCAN+rVV10": 0.04, "optB88-vdW": 0.08, "RPBE": 0.09}, {"member": "tetragonal MoSi₂(110)", "note": "In DFT a rough band between a minimum of the reactants and one of the products showed no saddle above both, so the top is the highest minimum on it.", "rev-vdW-DF2": 0.76, "r²SCAN+rVV10": 0.72, "optB88-vdW": 0.67, "RPBE": 0.4}, {"member": "tetragonal MoSi₂(112)", "note": "On a rigid slab the saddle has no imaginary mode, so its lowest one is left out of the rates.", "rev-vdW-DF2": 0.42, "r²SCAN+rVV10": 0.51, "optB88-vdW": 0.51, "RPBE": 0.74}, {"member": "tetragonal WSi₂(112)", "rev-vdW-DF2": 0.83, "r²SCAN+rVV10": 0.96, "optB88-vdW": 0.88, "RPBE": 1.01}, {"member": "δ-Ni₂Si(100)", "rev-vdW-DF2": 1.1, "r²SCAN+rVV10": 1.12, "optB88-vdW": 1.16, "RPBE": 1.2}]}]}